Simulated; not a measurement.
{"formula": "Ta2O5", "space_group": "Cm", "property": "point defect", "of": {"defect": "Ta vacancy", "site": ["Ta", "2a", 0.4796, 0, 0.4523]}, "method": {"name": "r²SCAN supercell at one k-point, searched from several starting structures in PBEsol, corrected for its size, and set against HSE06's band edges", "program": "VASP 6.6.1, with our DFT code for the band edges and the permittivity, and pydefect 0.10.1 for the correction"}, "notes": ["The band edges are HSE06's, by our DFT code, 4.6 eV apart. Aligned by the mean electrostatic potential, HSE06's valence-band top lies 0.70 eV below r²SCAN's, and its conduction-band bottom 0.36 eV above r²SCAN's, whose gap is 3.57 eV with the supercell's settings. These values leave out spin–orbit coupling, which narrows the ground state's gap by 0.04 eV. Unless it is said below, a deep level stays put while those edges move, so its depth changes by that edge's shift.", "Each charge's spin was chosen at a k-point that splits degenerate levels, and in PBEsol unless another came close there, so a higher one may be the true one. Only the nearest neighbours are listed, so longer bonds may be left out.", "The remaining notes are on the crystal's structure and ground state.", "In a wide-gap oxide of Ti, V, Nb, Ta, Mo or W, the gap in r²SCAN is typically 0 to 15% below the measured edge of absorption, by our tests."], "caution": "Some of these results are doubtful; see the notes after them.", "structure": {"cell": {"a": 12.646, "b": 6.989, "c": 7.149, "beta": 121.84}, "sites": [["Ta", "2a", 0, 0, 0], ["Ta", "2a", 0.0483, 0, 0.5536], ["Ta", "2a", 0.4796, 0, 0.4523], ["Ta", "2a", 0.5438, 0, 0.0457], ["Ta", "4b", 0.2739, 0.2641, 0.0405], ["O", "2a", 0.0739, 0, 0.3191], ["O", "2a", 0.3158, 0, 0.161], ["O", "2a", 0.5091, 0, 0.7393], ["O", "2a", 0.5946, 0, 0.3662], ["O", "2a", 0.7285, 0, 0.1449], ["O", "2a", 0.8262, 0, 0.9457], ["O", "2a", 0.9562, 0, 0.7042], ["O", "4b", 0.1249, 0.208, 0.0603], ["O", "4b", 0.165, 0.1949, 0.737], ["O", "4b", 0.4238, 0.2005, 0.9943], ["O", "4b", 0.4255, 0.269, 0.3751]], "relaxed_in": "r²SCAN", "starting_structure": "a calculated one from the Materials Project"}, "values": {"stable_charges": null, "transition_levels": null, "formation_energy_with_fermi_level_at_valence_band_top_eV": null, "formation_energy_with_fermi_level_in_mid_gap_eV": null}, "ground_state": {"method": "r²SCAN", "program": "our DFT code", "energy_above_hull_meV_per_atom": 56, "magnetic_order": "none"}, "notes_on_the_results": {"notes": ["Charges from +3 to −5 were calculated, in a supercell of 84 atoms whose images lie 10.0 Å apart. There, at one mean-value k-point, away from Γ, VASP relaxed 85 defect structures with PBEsol, and then, with r²SCAN, the best at each charge that the defect held. A relaxation stops, often at its first step in the second functional, once it is predicted to gain under 4 meV more in the first or 8 meV in the second, and that gain is counted. One that runs out of steps may have up to 50 meV left. The size correction (after Kumagai and Oba) uses a static permittivity of 22 to 33 by axis. Of three sites it is on the one that is lowest at a charge of −5, by 0.35 and 2.18 eV in PBEsol. Its other charges were started only there, and on another site its levels may differ. Of the five sites that Ta has, only three were calculated.", "The defect's levels aren't settled, since at a charge of +3 the whole cell rearranged. Started from the same rearrangement, the perfect supercell gains nothing that matters in PBEsol, so the rearrangement is the defect's own, and reaches too far for this cell.", "The study goes on without counting those runs of the defect, so none of the numbers below is settled. That leaves no calculated state at a charge of +3, though one there may be stable. It may lie far lower, so any formation energy below may be far too high, and any charge beyond those that were calculated is a guess. As the Fermi level rises through the gap, the defect's charge goes from +2 to −1, then −2, then −5. (+2/−1) lies 1.36 eV above the valence-band top and 3.28 eV below the conduction-band bottom. It takes more than one electron at once (negative U), and there the charge +1 lies 0.77 eV higher and 0 lies 0.27 eV higher. (−1/−2) lies 2.08 eV above the valence-band top and 2.56 eV below the conduction-band bottom. (−2/−5) lies 2.23 eV above the valence-band top and 2.41 eV below the conduction-band bottom. It takes more than one electron at once (negative U), and there the charge −3 lies 0.33 eV higher and −4 lies 0.58 eV higher.", "At a charge of −5, its 5 nearest O (at first 1.85 to 2.02 Å away) move about 0.25 Å outwards. At a charge of −2, with one unpaired electron and 91% of the atoms' spin on two O, one O atom nearby moves 2.9 Å, into the empty site, and then has 1 O at 1.35 Å. At a charge of −1, with two unpaired electrons and 95% of the atoms' spin on two O, one O atom nearby moves 2.3 Å, into the empty site, and then has 1 O at 1.23 Å. At a charge of +2, with one unpaired electron and 85% of the atoms' spin on three O, one O atom nearby moves 2.5 Å, into the empty site, and then has 1 O at 1.23 Å, while one other O atom moves 1.3 Å towards the site, and 4 atoms have between them formed 2 O–O bonds of 1.23 to 1.32 Å.", "Formation energy, not settled: 3.98 eV with the Fermi level in mid-gap (2.73 eV at the valence-band top and −7.62 eV at the conduction-band bottom), under the conditions of growth that favour the defect most, with a chemical potential, counted from the element at 0 K, of −7.87 eV for Ta, in equilibrium with O₂ gas at 1000 K and 1 bar. Under the conditions that favour it least, it costs 4.04 eV more. Where the energy is below zero, the defect would form until it had moved the Fermi level.", "At a charge of −3 the defect can capture a hole from the valence-band top, which frees 2.56 eV. Its luminescence isn't settled, since its levels aren't, so these numbers are only for information. The atoms then move, by 4.2 amu^½ Å in mass-weighted distance, and give 1.54 eV to phonons, so the emission peaks at 1.02 eV. Of that relaxation, 0.24 eV is the correction for the cell's size, mostly for the ions' polarisation beyond it. The motion and its forces are only those within the cell. By the forces that set off that motion, the phonons' mean energy is 43 meV, and so the Huang–Rhys factor is 36. That makes the band 0.60 eV wide at half its height in the cold, and 0.73 eV at 300 K. The two states' parabolas cross 0.17 eV up, which is the classical barrier to capture without light. Any error in HSE06's gap passes into these energies. This capture is at the level (−2/−3), 2.56 eV above the valence-band top and 2.08 eV below the conduction-band bottom. That isn't among the levels above, since the state at a charge of −3 misses being stable by 0.33 eV where it comes nearest. In that state, one O atom nearby moves 3.0 Å, into the empty site, and then has 1 O at 1.48 Å.", "At a charge of +3, +1, 0 and −1 at least one starting structure didn't settle, or rearranged the whole cell, and is left out. At a charge of −3 or above, the vacancy's holes can bond the anions around it in many ways. So further starting structures brought those anions together, or moved one towards the empty site. The most promising new structures, if any, were also relaxed in r²SCAN, and count where it finds them clearly lower. A still lower one isn't ruled out. At a charge of −5 the correction for the cell's size is 2.1 eV. It takes the charge as a point, and hasn't been tested here at so high a charge, so what rests on that state is less sure than usual.", "These further numbers aren't settled. A state at a charge of +3 isn't counted, since the whole cell rearranged. If it is counted, then by r²SCAN's own states, at +3, +2, +1, 0, −1, −2, −3, −4 and −5, the uncounted state at a charge of +3 misses being stable by 0.61 eV.", "The remaining notes are on the crystal's structure and ground state.", "The crystal lies 56 meV per atom above another structure of this formula, one built by analogy with a form of Nb₂O₅, in space group C2/c.", "Another structure of this formula, one from the Materials Project in space group C2/m, lies 42 meV per atom below the crystal."], "on_the_method": {"known_error": "This sort of defect wasn't checked systematically, but donors' levels deeper than 0.1 eV were 0.4 eV from measured ones on average, and anion vacancies' 0.6 eV; formation energies were 0.5 eV off for Schottky and Frenkel pairs, nearly all in halides, and a like calculation of neutral oxygen vacancies was 0.8 eV off."}}, "run_times": {"this_property": ["Our DFT code, r²SCAN single point (21 atoms, 48 k-points): 16 s on 4 vCPUs (AMD EPYC).", "Our DFT code, HSE06 single point with band energies (21 atoms, 3×3×3 k-mesh, bands at 6 k-points): 1.9 min on 16 vCPUs (AMD EPYC).", "Our DFT code, r²SCAN single point with band energies (21 atoms, 75 k-points, bands at 4 k-points): 26 s on 4 vCPUs (AMD EPYC).", "Our DFT code, r²SCAN DFPT Γ-point phonons, permittivity and Born charges with their ground state (21 atoms, 48 k-points, further k-points of its own for the field's response): 69 s on 16 vCPUs (AMD EPYC).", "pydefect, finite-size charge corrections, 101 runs: 2 to 4 s each on 4 vCPUs, summing to 4.2 min.", "Its runs, timed or not, include those on the perfect crystal, and any on an element, but not those behind its hull of competing phases."]}}